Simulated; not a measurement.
{"formula": "MgIn3Sn", "space_group": "P2_1/c", "property": "orbital make-up of the electronic states", "method": {"name": "r²SCAN, with Löwdin's projections of the states", "program": "our DFT code", "known_error": "In our tests on 61 crystals, our DFT code and VASP agreed within 0.05 eV on a centre and 1 point on a share nine times in ten, but another choice of orbitals often changes a share by 10 to 60% of itself, and typically moves a centre by 0.1 eV, or by 0.3 for an early metal's d and 0.7 for a metal's p."}, "notes": ["Our DFT code projects the states on free atoms' orbitals, made orthogonal by Löwdin's method, and our own script averages over energy, so counts and shares are approximate.", "A shell's centre is the mean energy of the middle 80% of its filled states, over all its element's atoms, and its marks are the means around their 10% and 90% points. Its count includes its share of the bonds, so a formally empty shell has one too.", "Energies are from the Fermi level, and states are counted down to −17 eV. A shell may have gaps between its marks, so its centre is a mean and needn't be a level. Weight in a distant band can pull a mark far out, and the centre too.", "Densities of states are of both spins, and are converged to about 5%, except beside narrow peaks and in dips. Those at the Fermi level are averaged over about 0.1 eV, so beside a steep edge they take in its tail.", "The rest of the states lies in shells that aren't named, such as most elements' outer s, or in no orbital, as between the atoms. Most metals' empty p shells aren't projected on, so their neighbours' counts and shares take in part of that weight.", "These states are calculated without spin–orbit coupling, which would split In 5p and Sn 5p.", "The remaining notes are on the crystal's structure and ground state.", "r²SCAN puts grey tin, the reference for Sn, about 0.1 eV per atom too far below white tin, the metal (against the real difference in Mehl et al., arXiv:2010.07168). So a metal's formation energy can be about 0.1 eV too high for each Sn atom, as our fit to measured intermetallics also finds, with a wide scatter. That changes its energy above the hull only where elemental Sn is a competing phase."], "caution": "The crystal's structure or ground state is in some doubt; see the notes after the results.", "structure": {"cell": {"a": 7.348, "b": 8.809, "c": 10.713, "beta": 132.28}, "sites": [["Mg", "4e", 0.265, 0.1431, 0.1946], ["In", "4e", 0.0457, 0.1453, 0.8185], ["In", "4e", 0.2242, 0.5481, 0.185], ["In", "4e", 0.4741, 0.1441, 0.5694], ["Sn", "4e", 0.2808, 0.6594, 0.5344]], "relaxed_in": "r²SCAN", "starting_structure": "a calculated one from the Alexandria database"}, "values": {"filled_shells": {"In 5s": {"electrons_per_atom": 1.3, "centre_eV": -4.98, "lower_mark_eV": -8.5, "upper_mark_eV": -1.2}, "In 5p": {"electrons_per_atom": 2.0, "centre_eV": -3.41, "lower_mark_eV": -8.0, "upper_mark_eV": -0.6}, "Sn 5s": {"electrons_per_atom": 1.6, "centre_eV": -6.77, "lower_mark_eV": -9.4, "upper_mark_eV": -2.0}, "Sn 5p": {"electrons_per_atom": 2.7, "centre_eV": -2.87, "lower_mark_eV": -6.7, "upper_mark_eV": -0.6}}, "states_at_the_fermi_level_per_eV_per_atom": 0.4, "mean_states_per_eV_per_atom_in_ranges_from_the_fermi_level": {"−1.5 to 0 eV": 0.42, "−0.3 to 0 eV": 0.39, "0 to 0.3 eV": 0.42, "0 to 1.5 eV": 0.44}, "shares_at_the_fermi_level_percent": {"In 5p": 49, "Sn 5p": 20, "In 5s": 17, "Sn 5s": 4, "the rest": 9}, "states_at_the_fermi_level_per_eV_per_atom_of_its_element": {"In 5s": 0.11, "In 5p": 0.33, "Sn 5s": 0.087, "Sn 5p": 0.41}}, "ground_state": {"method": "r²SCAN", "program": "our DFT code", "energy_above_hull_meV_per_atom": 78, "magnetic_order": "none"}, "notes_on_the_results": {"notes": ["Within 1.5 eV of the Fermi level the density of states, per eV and atom and averaged over about 0.1 eV, is highest (0.52) at +1.45 eV. Within 1.5 eV of the Fermi level it is lowest (0.39) at −0.20 eV.", "The remaining notes are on the crystal's structure and ground state.", "The crystal's relaxation moved far from the starting structure."]}, "run_times": {"this_property": ["Our DFT code, r²SCAN single point with density of states (20 atoms, 100 k-points, 648-point k-mesh for the density of states): 2.1 min on 16 vCPUs (Intel Xeon)."]}}